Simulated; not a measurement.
{"formula": "CaYPd2Al4", "space_group": "Amm2", "property": "Bader charges", "method": {"name": "r²SCAN, with Bader's analysis of the density", "program": "our DFT code", "known_error": "In our tests on over 100 crystals, our DFT code's and VASP's mean charges of an element differed by 0.01 e in the median, and by about 0.3 e at most, in perchlorates, where our DFT code's match a calculation with all the electrons."}, "notes": ["Sites are numbered by element in the order of the structure's list, and are given only where an element's atoms differ by 0.05 e or more.", "A Bader charge is not an oxidation state: in a salt it's usually smaller, and in an alloy it also counts how the atoms share the space.", "Our own script averages the atoms' charges, and gives any maximum of the density on a bond between two like atoms of a non-metal or metalloid to those atoms.", "Electrons between the atoms, as in an electride, count as an atom's unless the density has a maximum there."], "values": {"mean_charges_e": {"Ca": 1.35, "Y": 1.65, "Pd": -3.12, "Al": 0.81}, "charges_of_unlike_sites_e": {"Pd1": -2.99, "Pd2": -3.25, "Al1": 0.79, "Al2": 0.84}, "mean_basin_volumes_Å3": {"Ca": 13.6, "Y": 16.5, "Pd": 32.3, "Al": 15.1}}, "structure": {"cell": {"a": 7.1, "b": 4.239, "c": 10.318}, "sites": [["Ca", "2a", 0, 0, 0], ["Y", "2b", 0.5, 0, 0.1264], ["Pd", "2a", 0, 0, 0.2769], ["Pd", "2b", 0.5, 0, 0.8484], ["Al", "4c", 0.1956, 0, 0.7177], ["Al", "4c", 0.3066, 0, 0.4095]], "relaxed_in": "r²SCAN", "starting_structure": "a calculated one from the Open Quantum Materials Database"}, "ground_state": {"method": "r²SCAN", "program": "our DFT code", "energy_above_hull_meV_per_atom": 12, "magnetic_order": "none"}, "run_times": {"this_property": ["Our DFT code, r²SCAN single point with Bader charges (8 atoms, 576 k-points): 34 s on 4 vCPUs (AMD EPYC)."]}}